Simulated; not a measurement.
{"step": "Ru(C6H6)(tmm)* → Ru(C6H6)* + tmm*", "covered_by": "O*, 16 in the cell, or 10.1 a nm²", "abbreviations": {"tmm": "trimethylenemethane, C4H6", "C6H6": "benzene, C6H6"}, "face": "Ru(0001)", "about": "Part of a network of reactions for the thermal atomic layer deposition of Ru on itself. The slab was cut from the crystal at rev-vdW-DF2's lattice (a = 2.711, c = 4.276 Å), and is 6.4 Å thick, with its lowest 50% of atoms held. In rev-vdW-DF2's tests of this slab with Cl, CO and an adatom, a finer k-mesh than the energies' moved an energy of adsorption by up to 0.01 eV (0.5%), a wider cell (where the site was the same) by 0.01 eV (0.6%), and more held layers by 0.07 eV (3.3%), where the percentages are of those energies' mean size.", "method": "Plane-wave PAW DFT in our DFT code. rev-vdW-DF2 made the structures and vibrations, from starts that learned potentials proposed, and r²SCAN+rVV10, optB88-vdW and RPBE are single points on those structures. optB88-vdW is close kin to rev-vdW-DF2, so their agreement shows little. RPBE has no dispersion, so it binds large fragments too weakly, to the slab and to each other. A star marks what is adsorbed. Energies are electronic, with no zero-point energy unless they say so. PET-MAD ran with D3 dispersion. The slab is Ru100, with its lowest 50 atoms held, in a cell of 1.59 nm² by 27.5 Å, with a dipole correction. Its k-mesh is 2×2 shifted for structures and 3×3 shifted for energies, which are extrapolated from a Gaussian smearing of 0.2 eV. Each energy had a search for lower electronic states. rev-vdW-DF2's also tested for a magnet, and the other methods have spin only where it found one. In a bond or a structure the slab's atoms are marked (s) and the layer's (l), and z is from the slab's highest atom under the layer alone. Atoms count as bonded within 1.22 times the sum of their covalent radii plus 0.1 Å, and hollows of different stacking aren't told apart. Wavenumbers are with the slab held still, so by the reduced mass the stretch of a bond to one of its atoms is too low, by up to about half where that atom is much the lighter. The layer is held still too, so the stretch of a heavy atom's bond to one of its light atoms can be several times too low. The layer's copies are spectators, and whatever the equation names is added to them. Every structure has that same count, which stay whole on the slab but are arranged anew, and its energy is taken against the layer alone, as its own search arranged it, which needn't be the lowest way. What is added can squeeze the spectators into the rest of a small cell, which can cost more than on a wide face at this coverage. Only a metal atom that is added, bare or in a complex, may bond to spectators, and not if one of its ligands is their like. Any other bond to one counts as another species, and so as another step. Whether such a layer would form, or last at a process's temperature, isn't tested here. Each reactant and product is at its lowest found, in a cell of its own with the whole layer. But Ru(C6H6)(tmm)* was sought by landing the free molecule, so a lower form may lie behind a barrier. A path may pass through such a form, and the values still count from the given one.", "the_layer_alone_in_rev-vdW-DF2": {"copies_by_their_bonds": {"O to 3 Ru": 16}}, "search": "The learned potential PET-MAD began 64 scans, and refined the lowest. DFT tried 2 of its lowest paths, and a lower one may exist. Moves between sites, of the spectators too, are taken to be faster than the step.", "known_errors": ["Against 15 barriers of small molecules on Ru, Rh, Ir and NiAl, derived from measurements (three are those of functionals that match molecular beams, one of them RPBE), the mean absolute error was 0.41 eV (46% of the mean size) in rev-vdW-DF2, 0.50 (55%) in r²SCAN+rVV10, 0.35 (39%) in optB88-vdW and 0.16 (18%) in RPBE. On average rev-vdW-DF2 put the 7 from the gas 0.56 eV (77%) too low, the 5 splittings on the surface 0.29 eV (31%) too low and the 3 recombinations 0.28 eV (22%) too high. In rev-vdW-DF2, 29 differences between them of over 0.2 eV (0.87 on average) were 58% off, and 86% had the right sign. So rev-vdW-DF2 missed our pass mark (0.2 eV and 25%, with differences under 50% off and 85% right in sign). RPBE met it. Trends between faces are barely tested. No measured case had a halogen, a precursor or a large ligand, or was on Mo or a silicide.", "In all 26 whole reactions that were checked against tabulated enthalpies (of metal halides, carbonyls and RuO₄), all four methods put the way from the gaseous precursor to the film too far uphill, by a mean 1.6 to 1.9 eV a molecule (47% to 57% of the mean size). Their spread doesn't show this error, and how it's shared among the steps is unknown.", "That check is of clean faces. Among spectators only two values were checked, water's binding among O on Ru and CO's barrier to burning among O on Rh (with 0.44 of a layer, against the measured 0.5), and the mean absolute error was 0.18 eV (20% of the mean size) in rev-vdW-DF2, 0.33 (37%) in r²SCAN+rVV10, 0.18 (21%) in optB88-vdW and 0.27 (30%) in RPBE. These are too few for a pass.", "A lower arrangement may exist. A fragment that is no step's reactant has seldom had such a start.", "Of 161 random states and tops on covered faces, a search twice as long from another seed found one lower by over 0.1 eV for 29 (18%), by 1.12 eV at most, and only a higher one for 25. It found one for 1 of the 2 that had none.", "In 14 random cases with no spin in the narrower cells, VASP's r²SCAN+rVV10 gave the saddles' heights over their two ends within 0.008 eV of this program's on average (1.0% of their mean size), and 0.04 eV at worst."], "outcome": "On the lowest proposed path DFT couldn't converge this step's saddle, so the barrier is only an estimate, which may be too high or too low. The top is no stationary point: DFT relaxed it with its reacting coordinates held where PET-MAD's path was highest, and with springs on any other bond within the adsorbate that was about to part. Its distances from the slab were held too, as a first relaxation slid away from that point or was otherwise unsound. ", "in_rev-vdW-DF2": {"apart": {"Ru(C6H6)(tmm)*": "C to 1 Ru"}, "at_the_top": {"bonds_to_the_slab_Å": {"C9–Ru(s)": [2.23]}, "own_bonds_Å": {"Ru1–C2": 2.27, "Ru1–C5": 2.12, "C2–C5": 1.43, "Ru1–C6": 2.29, "C5–C6": 1.41, "Ru1–C9": 2.27, "C5–C9": 1.5, "Ru1–C12": 2.22, "Ru1–C14": 2.2, "C12–C14": 1.44, "Ru1–C16": 2.2, "C14–C16": 1.42, "Ru1–C18": 2.18, "C16–C18": 1.43, "Ru1–C20": 2.23, "C18–C20": 1.42, "Ru1–C22": 2.22, "C12–C22": 1.42, "C20–C22": 1.43}, "bader_charge_e": 0.51, "bader_charges_e": {"Ru1": 0.72, "C2": -0.14, "C5": -0.05, "C6": -0.11, "C9": -0.3, "C12": -0.09, "C14": -0.07, "C16": -0.08, "C18": -0.08, "C20": -0.08, "C22": -0.06}, "work_function_eV": {"the_layer_alone": 6.42, "with_it": 4.52}, "wavenumbers_cm-1": "28 33 55 62 73 90 129 167 231 291 298 333 345 371 414 420 430 445 495 597 601 613 708 734 748 757 793 847 858 865 894 915 923 933 950 964 975 985 993 1000 1001 1020 1117 1125 1130 1138 1260 1314 1318 1366 1370 1414 1421 1457 1470 1477 1478 2572 3034 3041 3042 3083 3098 3102 3107 3116 3120 3136 3148", "to_the_nearest_spectators_Å": ["H10–O(l) 1.90", "H3–O(l) 2.31", "H19–O(l) 2.43"]}}, "notes": ["The clean face's top is no saddle.", "The two faces' tops are bound in unlike ways, so their difference includes a change of path.", "In RPBE the reactant lies above the free molecule at this structure, so barriers and rates from that state mean little there."], "run_times": ["a search for a fragment's layers with the learned potential PET-MAD (137 atoms): 3,325 s on 16 vCPUs (AMD EPYC).", "anneals by molecular dynamics, and relaxations with a learned potential, and not DFT (116 atoms): 103 s on one shared H100.", "relaxations with a learned potential, and not DFT (116 atoms): 1 s on one shared H100.", "rev-vdW-DF2 relaxation of a slab in our DFT code, 4 runs (116 atoms): 72 to 121 s each on 16 vCPUs (AMD EPYC).", "rev-vdW-DF2 single point on a slab in our DFT code, with a search for lower electronic states, 4 runs (116 to 139 atoms): 77 to 2,809 s each on 16 vCPUs (AMD EPYC, Intel Xeon).", "a search for a fragment's poses with the learned potential PET-MAD (123 atoms): 1,322 s on 16 vCPUs (AMD EPYC).", "a search for a step's saddles with the learned potential PET-MAD, 2 runs (123 to 139 atoms): 5,912 to 7,081 s each on 16 vCPUs (AMD EPYC).", "a search for a fragment's poses among spectators with the learned potential PET-MAD (139 atoms): 347 s on 16 vCPUs (Intel Xeon).", "rev-vdW-DF2 search for a saddle and its ends in our DFT code, with the learned potential PET-MAD choosing the steps (139 atoms): 17,301 s on 16 vCPUs (AMD EPYC).", "r²SCAN+rVV10 single point on a slab in our DFT code, with a search for lower electronic states, 2 runs (116 to 139 atoms): 572 to 895 s each on 16 vCPUs (AMD EPYC, Intel Xeon).", "optB88-vdW single point on a slab in our DFT code, with a search for lower electronic states, 2 runs (116 to 139 atoms): 109 to 246 s each on 16 vCPUs (AMD EPYC, Intel Xeon).", "RPBE single point on a slab in our DFT code, with a search for lower electronic states, 2 runs (116 to 139 atoms): 77 to 129 s each on 16 vCPUs (AMD EPYC).", "rev-vdW-DF2 relaxation of a held top in our DFT code, with the learned potential PET-MAD choosing the steps (139 atoms): 211 s on 16 vCPUs (AMD EPYC).", "rev-vdW-DF2 force constants of an adsorbate by finite differences in our DFT code, 4 runs (139 atoms): 1,277 to 7,016 s each on 16 vCPUs (AMD EPYC, Intel Xeon)."]}